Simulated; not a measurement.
{"formula": "NbAu2", "space_group": "P6/mmm", "property": "relaxed structure and ground state", "method": {"name": "optB86b-vdW", "program": "VASP 6.6.1", "in_general": "The crystal is relaxed with density functional theory in VASP, a plane-wave PAW code, using optB86b-vdW, a nonlocal van der Waals functional, with spin. DFT starts from a learned potential's guess (PET-MAD or PET-OMat) where that lies near the starting structure, and from the starting structure too where the guess goes far. A few collinear magnetic orders are tried wherever a moment survives, and the relaxation keeps the starting symmetry unless such an order lowers it. All this is at 0 K, for perfectly ordered crystals, without zero-point energy, spin–orbit coupling or a Hubbard U. VASP gives the energies, forces and stresses, and our own optimiser moves the atoms and the cell, with the stress corrected for the finite cutoff."}, "values": {"volume_Å3_per_atom": 17.17, "density_g_per_cm3": 15.69, "formation_energy_eV_per_atom": -0.171, "band_gap_eV": 0.0, "magnetic_order": "none"}, "structure": {"cell": {"a": 4.655, "c": 2.745}, "sites": [["Nb", "1a", 0, 0, 0], ["Au", "2d", "1/3", "2/3", 0.5]], "relaxed_in": "optB86b-vdW", "starting_structure": "a measured one from the Crystallography Open Database", "before_relaxation": {"space_group": "P6/mmm", "cell": {"a": 4.61, "c": 2.72}, "sites": [["Nb", "1a", 0, 0, 0], ["Au", "2d", "1/3", "2/3", 0.5]]}}, "measured": ["Measured at an unlisted temperature: a = 4.610 Å and c = 2.720 Å (Naturwissenschaften 47, 512, 1960; COD 1510446). The relaxed volume is 2.9% larger."], "notes_on_the_results": {"notes": ["Relaxed NbAu₂: space group P6/mmm, 3 atoms in the primitive cell, 17.17 Å³ per atom, 15.69 g/cm³", "Neighbours: Nb has 2 Nb at 2.75 Å and 12 Au at 3.02 Å. Au has 5 Au (3 at 2.69 and 2 at 2.75 Å) and 6 Nb at 3.02 Å.", "Formation energy: −0.171 eV per atom, from bcc Nb (space group Im-3m) and fcc Au (space group Fm-3m).", "Magnetism: no moments. No lower state came from starting with parallel spins.", "Band gap (optB86b-vdW): none, so it is a metal. The density of states at the Fermi level, averaged over about 0.1 eV, is 0.29 per eV per atom."]}, "run_times": {"this_calculation": ["VASP, optB86b-vdW single point, 3 runs (3 atoms, light settings): from 20 s (588 k-points) to 38 s (588 k-points, spin-polarised) on 16 vCPUs, summing to 84 s.", "The learned potential PET-OMat, finite-difference Hessian to precondition DFT's relaxation, 2 runs (3 atoms): 7 to 10 s each on 4 vCPUs (AMD EPYC).", "VASP, optB86b-vdW relaxation, 2 runs (3 atoms): 68 s (539 k-points, 4 steps) and 85 s (2,736 k-points, 3 steps) on 16 vCPUs (AMD EPYC).", "VASP, optB86b-vdW single point with band energies (3 atoms, 1,134 k-points, bands at 184 k-points): 51 s on 16 vCPUs (Intel Xeon).", "Together these used 78 vCPU-minutes."]}}